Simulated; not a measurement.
{"property": "XPS core-level shifts at a defect", "host": "α-Al₂O₃", "formula": "Al2O3", "space_group": "R-3c", "defect": "an interstitial Rh", "symbol": "Rh_i(-1)", "charge": -1, "series": ["Core-level shifts of Rh in α-Al₂O₃", "Core-level shifts of the host's atoms around an interstitial guest in α-Al₂O₃"], "method": "Every value is calculated by DFT, and not measured, in the plane-wave PAW program VASP 6.6.1. The cell has 190 sites, on a lattice from r²SCAN in our DFT code, with one mean-value k-point, a cutoff of 410 eV and the PAW files Al_GW, O and Rh_pv. The start is the lowest state of this charge in an earlier search of many sites, shapes and spins, in r²SCAN and HSE06. Its relaxation is in the meta-GGA r²SCAN, as a closed shell. That state's bonds, charges and core levels are used to choose at most three atoms, within 5.5 Å of the defect. On that structure, r²SCAN, the screened hybrid HSE06 and the GGA PBEsol give each one's binding energy as the difference of two total energies (ΔSCF), without and with a whole core hole. Its electron leaves the cell, the valence electrons relax, and the atoms and the other core electrons are held. The hole has no spin, and there is no spin–orbit coupling. Such an energy holds a constant of the PAW file, so only its shift is given, from a reference in the same supercell. Our own code aligns each cell with the perfect one by its far atoms' core levels, and takes out the potential of a charged defect's images, as Kumagai and Oba's point charges (Phys. Rev. B 89, 195205) in the crystal's calculated static permittivity. Bader charges are from critic2, with the smooth valence density summed in the whole density's basins, so they can differ from all-electron ones. The warm-ups start from neutral atoms' density, which in a charged cell draws a harmless warning from VASP's mixer (BRMIX).", "definitions": "A positive shift is to a higher binding energy. It's that between two peaks of one sample, with one Fermi level, in the limit of few defects. A defect that moves the Fermi level also moves all the peaks together, which isn't counted. A charged defect's own potential is counted, with no screening by free carriers or by a nearby defect of the other sign. The initial-state part is from the Kohn–Sham core level in the ground state, and the screening part is the rest, which is negative where the electrons screen the hole better than at the reference. The final state is the one that an SCF with a closed shell reached, and there are no satellites, widths or intensities. Few atoms lie beside a dilute defect, so a shift doesn't show that its peak could be seen. A small v is a vacancy.", "lab_check": "This method missed its lab check, whose mark was a mean miss of 25%. On 36 shifts of a host's atom with one or two known bonds changed, r²SCAN's mean miss was 0.63 eV, or 56% of the measured shifts' mean size (59% in HSE06 and 52% in PBEsol). Of the 34 that were measured at 0.3 eV or more, it gave 33 the right sign and 1 almost no shift, but it gave the smaller shift of Si–H in silicon the wrong sign. All are lines of O, C, Si, Ge or As, so no metal's line was checked, and none was measured at a lone defect in a bulk crystal. They are of the same bond at a surface, at an interface or in a film, where its strain, screening and charge differ. Our shift was too large in 13 of the 14 where our defect was charged (mostly O–H), and too small in 15 of the 22 where it was neutral. On 6 shifts between two forms of a guest, mostly in heavily doped or implanted samples, r²SCAN's mean miss was 2.55 eV (89%), with every sign right. Most of that miss is from two shifts in SiO₂ between forms of opposite charge, which it made about 2.5 times too large.", "known_error": "In our tests in r²SCAN, a cell about twice as large moved 35 shifts at 16 charged defects by a mean 0.02 eV (1.5% of their mean size) and at most 0.08, and 12 shifts at 6 neutral ones by a mean 0.04 eV (6%) and at most 0.15, at a deep defect in silicon. A cutoff of 600 eV with harder PAW files for the light elements moved 20 shifts by a mean 0.01 eV (0.7%). Like atoms' core levels in the perfect cells differ by up to 0.04 eV, and mostly by under 0.01, so a shift of under 0.1 eV means little. Searching 47 defects again, with three times the random moves, found a state that was over 0.1 eV lower at 5 of their 154 stable charges (3%), all in oxides.", "notes": ["In our tests on a few gas molecules, the frozen core of this PAW file for Al put two Al 2p shifts a mean 0.15 eV (12%) off all-electron ΔSCF's in PySCF."], "lines": [{"line": "Rh 3d", "atom": "Rh2", "which": "the defect's own Rh", "neighbours_in_r²SCAN": "5 O at 2.00 to 2.56 Å and 4 Al at 2.17 to 2.59 Å", "Bader_charge_in_r²SCAN_e": -0.9, "against": "the line of Rh_Al(0) in the same crystal", "shift_eV": {"r²SCAN": -5.12, "HSE06": -5.78, "PBEsol": -4.6}, "agreement_between_methods": "The three methods agree on the sign. They span 1.18 eV, or 23% of their mean size.", "parts_in_r²SCAN_eV": {"initial_state": -4.89, "screening": -0.23}, "alignment_and_images_included_in_r²SCAN_eV": -0.22, "reference_sites_in_r²SCAN": [{"neighbours": "6 O at 2.01 to 2.02 Å", "Bader_charge_e": 1.3}]}, {"line": "O 1s", "atom": "O1", "which": "part of the defect itself, on no site of O's own or sharing one", "neighbours_in_r²SCAN": "4 Al at 1.85 to 2.33 Å, 1 Rh at 2.00 Å and 2 O at 2.17 to 2.34 Å", "Bader_charge_in_r²SCAN_e": -1.5, "against": "the line of O in the perfect crystal", "shift_eV": {"r²SCAN": -1.64, "HSE06": -1.58, "PBEsol": -1.49}, "agreement_between_methods": "The three methods agree on the sign. They span 0.15 eV, or 10% of their mean size.", "parts_in_r²SCAN_eV": {"initial_state": -1.12, "screening": -0.52}, "alignment_and_images_included_in_r²SCAN_eV": -0.17, "reference_sites_in_r²SCAN": [{"neighbours": "4 Al at 1.86 to 1.97 Å", "Bader_charge_e": -1.67}]}, {"line": "Al 2p", "atom": "Al7", "which": "the Al whose bonds the defect changes most, or one of several such, which is on or near a site of its own, 2.1 Å from the nearest part of the defect", "neighbours_in_r²SCAN": "5 O at 1.77 to 2.13 Å and 1 Rh at 2.20 Å", "Bader_charge_in_r²SCAN_e": 2.44, "against": "the line of Al in the perfect crystal", "shift_eV": {"r²SCAN": -1.33, "HSE06": -1.29, "PBEsol": -1.23}, "agreement_between_methods": "The three methods agree on the sign. They span 0.10 eV, or 8% of their mean size.", "parts_in_r²SCAN_eV": {"initial_state": -0.89, "screening": -0.44}, "alignment_and_images_included_in_r²SCAN_eV": -0.16, "reference_sites_in_r²SCAN": [{"neighbours": "6 O at 1.86 to 1.97 Å", "Bader_charge_e": 2.51}]}], "structure_in_r²SCAN": {"shape": "One O lies between the sites, with 4 Al at 1.85 to 2.33 Å, 1 Rh at 2.00 Å and 2 O at 2.17 to 2.34 Å. One Rh lies between the sites, with 5 O at 2.00 to 2.56 Å and 4 Al at 2.17 to 2.59 Å. A 4-fold site of O is empty, 1.11 Å from the O and 1.01 Å from the Rh. Those two atoms are 2.00 Å apart.", "largest_force_eV_per_Å": 0.03, "triplet_above_the_closed_shell_at_this_structure_and_k_point_eV": 2.76, "nearest_and_most_shifted_atoms": {"columns": "atom, x, y and z (Å from the defect's middle), Bader charge (e), and initial-state shift (eV; Al 2p, O 1s and Rh 3d) from its own site in the perfect crystal, or for one of the defect's own atoms from its reference", "rows": ["O1 -0.096 -0.638 -0.797 -1.50 -1.12", "Rh2 -0.141 0.606 0.769 -0.90 -4.89", "Al3 -0.729 -1.562 0.677 +2.45 -0.81", "Al4 1.622 0.032 -1.237 +2.51 -0.21", "Al5 -0.596 -1.217 -2.668 +2.51 +0.13", "O6 0.990 1.566 2.311 -1.62 +0.01", "Al7 1.821 -0.114 1.459 +2.44 -0.89", "Al8 -0.794 1.570 -1.066 +2.45 -0.77", "O9 1.173 -1.553 -2.297 -1.66 -0.88", "O10 -1.602 0.309 -2.309 -1.67 -0.54", "O11 -1.604 -0.046 2.470 -1.62 -0.83", "O12 0.111 -2.995 0.028 -1.67 -0.24", "O13 -2.429 1.342 -0.028 -1.66 -0.29", "O14 0.053 3.030 -0.021 -1.67 -0.41", "O15 2.442 -1.265 0.045 -1.69 -0.13", "O16 -2.440 -1.258 0.048 -1.68 -0.30", "O17 0.836 -1.418 2.311 -1.66 -0.73", "O18 0.054 -2.644 -4.336 -1.66 -0.77"]}, "references": {"Rh_Al(0)": "One Rh lies on a 6-fold site of Al, with 6 O at 2.01 to 2.02 Å."}, "primitive_cell_Å": ["-4.7596 0.0000 0.0000", "2.3798 -4.1219 0.0000", "-2.3798 1.3740 4.3321"], "supercell_matrix": [[-2, -3, -1], [0, 2, -1], [3, 0, -1]], "nearest_image_Å": 12.7}, "run_times": ["r²SCAN relaxation in VASP, with core levels and a triplet's single point, 2 runs (190 to 191 atoms): 434 to 994 s each on 16 vCPUs (Intel Xeon).", "r²SCAN relaxation of the perfect cell in VASP, with core levels and Bader charges (190 atoms): 284 s on 16 vCPUs (AMD EPYC).", "r²SCAN single point in VASP, and its Bader charges in critic2, 3 runs (190 to 191 atoms): 226 to 310 s each on 16 vCPUs (AMD EPYC).", "r²SCAN single points without a core hole and with each, in VASP, from a semilocal warm-up, 4 runs (190 to 191 atoms): 305 to 939 s each on 16 vCPUs (AMD EPYC).", "HSE06 single point without a core hole, in VASP, from a semilocal warm-up, 3 runs (190 to 191 atoms): 979 to 1,170 s each on 16 vCPUs (AMD EPYC, Intel Xeon).", "HSE06 single point with a core hole, in VASP, from a semilocal warm-up, 6 runs (190 to 191 atoms): 907 to 1,328 s each on 16 vCPUs (AMD EPYC, Intel Xeon).", "PBEsol single points without a core hole and with each, in VASP, from a semilocal warm-up, 4 runs (190 to 191 atoms): 177 to 564 s each on 16 vCPUs (AMD EPYC, Intel Xeon).", "PBEsol single point without a core hole, in VASP, from a semilocal warm-up (190 atoms): 63 s on 16 vCPUs (Intel Xeon)."]}